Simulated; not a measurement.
{"formula": "CaCePt2As2", "space_group": "P-3m1", "property": "band gap", "method": {"name": "HSE06, without phonons or spin–orbit coupling", "program": "dft", "known_error": "In our tests HSE06 closed several narrow gaps, of up to 0.3 eV, and an optical one of 0.75 eV. A zero can also be false where the real crystal has a lower symmetry."}, "notes": ["The run keeps the crystal's symmetry, so it could miss a gap that needs orbitals or charges to order.", "The remaining notes are on the crystal's structure and ground state.", "r²SCAN leaves the 4f electron of trivalent Ce at the Fermi level, which can make an insulator a metal. A partly filled 4f shell has several states in r²SCAN, and a calculation can end in one that is up to 0.1 eV per atom above the lowest.", "r²SCAN can give a metal moments that are too large, or that the real one lacks, and can choose the wrong order."], "caution": "The crystal's structure or ground state is in some doubt; see the notes after the results.", "values": {"band_gap_eV": 0.0}, "structure": {"cell": {"a": 4.284, "c": 8.125}, "sites": [["Ca", "1a", 0, 0, 0], ["Ce", "1b", 0, 0, 0.5], ["Pt", "2d", "1/3", "2/3", 0.2534], ["As", "2d", "1/3", "2/3", 0.7507]], "relaxed_in": "r²SCAN", "starting_structure": "a calculated one from the Alexandria database"}, "ground_state": {"method": "r²SCAN", "program": "dft", "energy_above_hull_meV_per_atom": 0, "band_gap_eV": 0.0, "band_gap_with_spin_orbit_eV": 0.0, "magnetic_order": "ferromagnetic", "kind_of_order_is_decided_in_this_method": false}, "notes_on_the_results": {"notes": ["Neither spin has a gap at the Fermi level in HSE06.", "The remaining notes are on the crystal's structure and ground state.", "The magnetic order is undecided, since the lowest states are too close to rank with confidence."]}, "run_times": {"this_property": ["HSE06 single point with band energies, 2 runs (6 atoms, 196 k-points, bands at 9 k-points, spin-polarised): 6.2 to 8.8 min each on 16 vCPUs (Intel Xeon).", "PBEsol+U single point, 6 runs (6 atoms, 36 k-points, spin-polarised): 3 s to 2.0 min each on 4 vCPUs, summing to 6.1 min.", "PBEsol+U search for the lowest filling of the orbitals (6 atoms, 36 k-points, spin-polarised, light settings): 26 s on 4 vCPUs (Intel Xeon).", "Together these used 4.4 vCPU-hours."]}}